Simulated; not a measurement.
{"formula": "RbZn4As2P", "space_group": "P4/mmm", "property": "spin–orbit splittings at the band edges", "method": {"name": "r²SCAN with spin–orbit coupling", "program": "dft", "known_error": "In our tests on 11 semiconductors with no atom heavier than tellurium, r²SCAN's split-off energies were typically 5% under the measured ones (in Carrier and Wei, arXiv:cond-mat/0403409), while its gaps are usually too narrow, and its spin splittings have had only one test against measurement (Sakano et al., arXiv:1205.3005)."}, "notes": ["The bands, and so the gap, were made self-consistent with spin–orbit coupling, with no atom moved.", "The crystal has an inversion, which with time reversal keeps every level twofold, so no band's spins are split."], "caution": "Some of these results are doubtful; see the notes after them.", "values": {"r²SCAN_gap_without_the_coupling_eV": 0.16, "r²SCAN_gap_with_the_coupling_eV": 0.1, "valence_top_at": "Γ", "conduction_bottom_at": "Γ", "valence_spin_splitting_meV": 0, "valence_spin_splitting_coefficient_α_eV_Å": 0, "conduction_spin_splitting_meV": 0, "conduction_spin_splitting_coefficient_α_eV_Å": 0}, "structure": {"cell": {"a": 4.107, "c": 10.291}, "sites": [["Rb", "1a", 0, 0, 0], ["Zn", "4i", 0, 0.5, 0.3485], ["As", "2h", 0.5, 0.5, 0.2138], ["P", "1b", 0, 0, 0.5]], "relaxed_in": "r²SCAN", "starting_structure": "a calculated one, made by putting other elements into a structure from the Materials Project or the Crystallography Open Database and relaxing it with the learned potential PET-OMat"}, "ground_state": {"method": "r²SCAN", "program": "dft", "energy_above_hull_meV_per_atom": 0, "magnetic_order": "none"}, "notes_on_the_results": {"notes": ["In so narrow a gap the coupling may have inverted the bands, which this calculation doesn't check.", "Without the coupling, the valence edge at Γ has three levels within 145 meV. With it, the second pair of levels there lies 68 meV lower than the first, and the third 266 meV lower. The closest fit to one threefold level has a split-off energy of 190 meV. That doesn't count as a value, since the coupling may have carried them past the other edge.", "Without the coupling, the conduction edge isn't a threefold level that lies clear of the other bands, so it gets no split-off energy.", "The remaining notes are on the crystal's structure and ground state.", "In r²SCAN, a gap as narrow as this crystal's is often half the real one, or less."]}, "run_times": {"this_property": ["r²SCAN+SOC single point with band energies (8 atoms, 100 k-points, with a search for the band edges over many further k-points): 5 s on 16 vCPUs (AMD EPYC)."]}}